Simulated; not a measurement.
{"formula": "RbTlUCl6", "space_group": "P-31c", "property": "orbital make-up of the electronic states", "method": {"name": "r²SCAN+U (U = 1 eV on uranium), with Löwdin's projections of the states", "program": "dft", "known_error": "We haven't tested it with a U on an f shell, and without a U another choice of orbitals often changes a share by 10 to 60% of itself, and typically moves a centre by 0.1 eV, or by 0.3 for an early metal's d and 0.7 for a metal's p."}, "notes": ["The DFT code projects the states on free atoms' orbitals, made orthogonal by Löwdin's method, and our own script averages over energy, so counts and shares are approximate.", "A shell's centre is the mean energy of the middle 80% of its filled states, over all its element's atoms, and its marks are the means around their 10% and 90% points. Its count includes its share of the bonds, so a formally empty shell has one too.", "Energies are from the valence-band top, and states are counted down to −12 eV, or −17 for Rb 4p, Tl 6s, Tl 6p, U 6d and Cl 3p. A shell may have gaps between its marks, so its centre is a mean and needn't be a level. Weight in a distant band can pull a mark far out, and the centre too.", "The U lowers the filled states of the shell that it acts on and raises the empty ones, so these figures depend on its size.", "In reality the 5f states of U are much changed by spin–orbit coupling and by correlation, which are left out, so their figures are only a rough guide.", "The shares of the highest filled and the lowest empty state are means over any states that are degenerate with them. Those within 0.3 eV can differ, since a flatter band nearby can outweigh that state.", "The rest of the states lies in shells that aren't named, such as most elements' outer s, or in no orbital, as between the atoms. Most metals' empty p shells aren't projected on, so their neighbours' counts and shares take in part of that weight.", "The d shell of U is wide enough to take in part of the neighbours' states, so its weight in the filled states can be too high.", "These states are calculated without spin–orbit coupling, which would split Rb 4p and Tl 6p.", "The remaining notes are on the crystal's structure and ground state.", "The ground state's moments on uranium are the spins alone, without the orbital moments that spin–orbit coupling brings. The real moments on uranium, and their order, may be quite different, or they may vanish.", "In our tests on UO₂, CeO₂ and CeF₃, the gap in r²SCAN+U was about 1 to 3 eV too narrow (against the measured gaps in Chen and Kaltsoyannis, J. Phys. Chem. C 126, 11426, 2022; Lukens et al., Chemical Science, 2023; and Itoh et al., Journal of Luminescence, 2009).", "With spin–orbit coupling a gap in r²SCAN+U is usually too narrow, so it needn't be nearer the real one than the gap without.", "r²SCAN+U can choose the wrong magnetic order, or give one to a crystal that really has none."], "caution": "The crystal's structure or ground state is in some doubt; see the notes after the results.", "values": {"filled_shells": {"Rb 4p": {"electrons_per_atom": 6.0, "centre_eV": -9.84, "lower_mark_eV": -9.9, "upper_mark_eV": -9.8}, "Tl 6s": {"electrons_per_atom": 2.0, "centre_eV": -3.48, "lower_mark_eV": -4.7, "upper_mark_eV": -1.2}, "Tl 6p": {"electrons_per_atom": 0.6, "centre_eV": null, "lower_mark_eV": null, "upper_mark_eV": -2.1}, "U 6d": {"electrons_per_atom": 2.1, "centre_eV": null, "lower_mark_eV": null, "upper_mark_eV": -2.5}, "U 5f": {"electrons_per_atom": 2.7, "centre_eV": -0.82, "lower_mark_eV": -2.4, "upper_mark_eV": -0.1}, "Cl 3p": {"electrons_per_atom": 5.4, "centre_eV": -2.44, "lower_mark_eV": -3.5, "upper_mark_eV": -1.6}}, "shares_within_0.3_eV_of_the_valence_band_top_percent": {"U 5f": 84, "Cl 3p": 14, "the rest": 1}, "shares_within_0.3_eV_of_the_conduction_band_bottom_percent": {"U 5f": 86, "Cl 3p": 12, "the rest": 2}, "shares_of_the_highest_filled_state_percent": {"U 5f": 75, "Cl 3p": 22, "Tl 6s": 2, "the rest": 1}, "shares_of_the_lowest_empty_state_percent": {"U 5f": 87, "Cl 3p": 10, "the rest": 3}, "other_spins_edge_below_the_valence_band_top_eV": 1.16, "other_spins_edge_above_the_conduction_band_bottom_eV": 0.89, "top_and_bottom_have_opposite_spins": false}, "structure": {"cell": {"a": 7.814, "c": 12.682}, "sites": [["Rb", "2b", 0, 0, 0], ["Tl", "2c", "1/3", "2/3", 0.25], ["U", "2d", "2/3", "1/3", 0.25], ["Cl", "12i", 0.054, 0.3928, 0.6304]], "relaxed_in": "r²SCAN+U (U = 1 eV on uranium)", "starting_structure": "a calculated one from the Alexandria database"}, "ground_state": {"method": "r²SCAN+U", "program": "dft", "energy_above_hull_meV_per_atom": 19, "magnetic_order": "ferromagnetic", "kind_of_order_is_decided_in_this_method": false}, "notes_on_the_results": {"notes": ["Part of Tl 6p lies far down, among the s bands, which pull its lower mark down to −14.5 eV, and can pull its centre too, which comes out at −4.77 eV, so neither is given as a value.", "Part of U 6d lies far down, among the s bands, which pull its lower mark down to −14.7 eV, and can pull its centre too, which comes out at −5.28 eV, so neither is given as a value.", "The highest energy at which Rb 4p holds most of the states is −9.80 eV, and the next band begins 5.05 eV above that.", "The remaining notes are on the crystal's structure and ground state.", "The magnetic order is undecided, since the lowest states are too close to rank with confidence. The spins lie 7.8 Å or more apart and hardly couple, so they would be paramagnetic at all but the lowest temperatures.", "The electrons with a U may settle in several states, and this is the lowest that a search found in this cell."]}, "run_times": {"this_property": ["r²SCAN+U single point with density of states (18 atoms, 48 k-points, 320-point k-mesh for the density of states, spin-polarised): 87 s on 16 vCPUs (Intel Xeon)."]}}